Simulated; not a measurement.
{"formula": "CaGa2As2", "space_group": "R-3m", "property": "point defect", "of": {"defect": "Ca vacancy"}, "method": {"name": "r²SCAN supercell at one k-point, searched from several starting structures in PBEsol, corrected for its size, and set against HSE06's band edges", "program": "VASP 6.6.1, with our DFT code for the band edges and the permittivity, and pydefect 0.10.1 for the correction", "known_error": "This sort of defect wasn't checked systematically, but donors' levels deeper than 0.1 eV were 0.4 eV from measured ones on average, and anion vacancies' 0.6 eV; formation energies were 0.5 eV off for Schottky and Frenkel pairs, nearly all in halides, and a like calculation of neutral oxygen vacancies was 0.8 eV off."}, "notes": ["Two or more of the vacancy's holes can bond the anions around it in many ways, and the search began from few of those. In our tests on cations' vacancies a wider one lowered some states by over 1 eV, and changed the stable charges of 25 of 38, mostly by adding a positive one low in the gap. So at the charges that hold that many holes the energy may be too high, and a stable charge or a level may be missing or wrong. Whether a charge more positive than −1 is stable isn't known, since that turns on an energy that this method can't give."], "caution": "Some of these results are doubtful; see the notes after them.", "values": {"host_band_gap_eV": 0.4, "stable_charges": [-1, -2], "further_charges_may_be_stable": true, "transition_levels": [{"charges": "-1/-2", "above_valence_band_eV": null, "below_conduction_band_eV": null}], "formation_energy_with_fermi_level_at_valence_band_top_eV": {"-1": null, "-2": 0.04}, "formation_energy_with_fermi_level_in_mid_gap_eV": -0.35, "growth_for_these_energies": {"favours_the_defect": "most", "chemical_potentials_from_elements_at_0_K_eV": {"Ca": -2.06}, "in_equilibrium_with": ["solid GaAs from the Materials Project"]}, "opposite_growth": {"chemical_potentials_from_elements_at_0_K_eV": {"Ca": -1.86}, "in_equilibrium_with": ["solid CaGaAs (structure by analogy)"], "adds_to_formation_energy_eV": 0.21}}, "structure": {"cell": {"a": 3.987, "c": 24.966}, "sites": [["Ca", "3a", 0, 0, 0], ["Ga", "6c", 0, 0, 0.4513], ["As", "6c", 0, 0, 0.2564]], "relaxed_in": "r²SCAN", "starting_structure": "a calculated one from the Materials Project"}, "ground_state": {"method": "r²SCAN", "program": "our DFT code", "energy_above_hull_meV_per_atom": 0, "magnetic_order": "none"}, "notes_on_the_results": {"notes": ["Charges from +2 to −2 were calculated, in a supercell of 50 atoms whose images lie 10.3 Å apart. There, at one mean-value k-point, away from Γ, VASP relaxed eleven defect structures with PBEsol, and then, with r²SCAN, the best at each charge that the defect held. A relaxation stops, often at its first step in the second functional, once it is predicted to gain under 4 meV more in the first or 8 meV in the second, and that gain is counted. One that runs out of steps may have up to 50 meV left. The size correction (after Kumagai and Oba) uses a static permittivity of 16.5 to 19.5 by axis, from our DFT code's perturbation theory with r²SCAN. That functional gives this crystal a direct gap of only 0.23 eV, so the permittivity is a rough one, from a coarse k-mesh that avoids the points of high symmetry.", "Aligned by the mean electrostatic potential, HSE06's valence-band top lies 0.09 eV below r²SCAN's, and its conduction-band bottom 0.14 eV above r²SCAN's, whose gap is 0.17 eV with the supercell's settings. Unless it is said below, a deep level stays put while those edges move, so its depth changes by that edge's shift.", "The level (−1/−2) isn't settled: at a charge of −1, its hole might trap itself in so polar a crystal, and no distortion that would trap it was calculated. It isn't known whether the defect can turn positive.", "At a charge of −2, its 6 nearest As (at first 3.00 Å away) move about 0.05 Å inwards.", "These further numbers aren't settled. With a calculated band mass of 0.13 free-electron masses, a hydrogen-like model would bind the hole at a charge of −1 by roughly 0.024 eV.", "These numbers aren't settled, and are only for information. With the Fermi level at the valence-band top, the formation energy came out at 0.01 eV or less at a charge of 0 and 0.02 eV or less at −1. A bound isn't a run's energy, but that of the next charge with a weakly bound carrier added.", "With the Fermi level less than 0.38 eV below the conduction-band bottom its energy is below zero, so it would form until it had pushed the Fermi level back.", "With so narrow a gap in r²SCAN the bands are far from parabolic, so the band mass is rough, and so is a shallow level's depth.", "Another form of this crystal is 2 meV per atom lower, so this one may be unstable to a distortion that this supercell can't hold.", "The remaining notes are on the crystal's structure and ground state.", "In r²SCAN, a gap as narrow as this crystal's is often half the real one, or less."]}, "run_times": {"this_property": ["Our DFT code, r²SCAN single point (5 atoms, 100 k-points): 5 s on 4 vCPUs (Intel Xeon 6975P-C).", "Our DFT code, HSE06 single point with band energies, 2 runs (5 atoms, 196 k-points, bands at 3 k-points): 32 to 47 s each on 16 vCPUs (AMD EPYC).", "Our DFT code, r²SCAN single point with band energies (5 atoms, 200 k-points, bands at 4 k-points): 8 s on 4 vCPUs (AMD EPYC 9R45).", "Our DFT code, r²SCAN DFPT permittivity and Born charges with their ground state (5 atoms, 100 k-points): 3.2 min on 4 vCPUs (Intel Xeon 6975P-C).", "Our DFT code, r²SCAN DFPT Γ-point phonons with their ground state (5 atoms, 100 k-points): 12 min on 4 vCPUs (AMD EPYC 7R32).", "pydefect, finite-size charge corrections, 9 runs: 2 to 3 s each on 4 vCPUs (AMD EPYC), summing to 26 s.", "Its runs, timed or not, include those on the perfect crystal, and any on an element, but not those behind its hull of competing phases."]}}